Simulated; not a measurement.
{"series": "Pairs of Li on a site of Zn with a defect on a site of Zn in zinc-blende ZnSe, at the charge -2", "what_changes": "the partner", "about": "These values are gathered from the members' own records, and the series may have further members that aren't given here. A pair of members is compared in the methods that have both. The methods disagree on it if two put it in opposite orders, each by more than any stated margin, and it's otherwise too close to tell if one is within that margin. Signs are counted likewise. A percentage is null where the mean size is within the margin. Agreement between methods doesn't show that they're right.", "quantities": [{"quantity": "the relaxation volume with the Fermi level tied to the valence band's edge, in Å³", "methods_and_checks": ["Plane-wave PAW DFT, from supercells' stresses, with each method on its own lattice. Against measurements, and as a share of their mean size, HSE06 missed the volumes of 12 dopants in Si, Ge, GaAs and diamond by 20% on average, the pressure shifts of 16 levels in Si, Ge, GaAs and InP by 19%, and the traceless dipoles of 6 defects in Si and diamond by 26%, with every clear sign right. Most of those levels' shifts are largely the band's own. No other host was checked, and so no oxide or nitride."], "members": [{"member": "Li on a site of Zn", "note": "In the search this pair lay above its separated parts at every Fermi level, so it isn't bound, and would last only while they can't move.", "HSE06": -0.6, "DD-r²SCAN": -0.2, "r²SCAN": -0.5}, {"member": "a vacancy of Zn", "note": "In the search this pair lay above its separated parts at every Fermi level, so it isn't bound, and would last only while they can't move.", "HSE06": -8.3, "DD-r²SCAN": -8.9, "r²SCAN": -11.2}], "agreement": {"margin": 0.7, "all methods": {"on_each_member's_sign": {"agree": 1, "disagree": 0, "too_close_to_tell": 1}, "on_each_pair's_order": {"agree": 1, "disagree": 0}}, "DD-r²SCAN against HSE06": {"on_each_member's_sign": {"agree": 1, "disagree": 0, "too_close_to_tell": 1}, "on_each_pair's_order": {"agree": 1, "disagree": 0}, "mean_difference": -0.1, "mean_absolute_difference_as_percent_of_the_mean_size": 11.2, "mean_absolute_difference_in_changes_between_members_as_percent_of_their_mean_size": 13.0}, "r²SCAN against HSE06": {"on_each_member's_sign": {"agree": 1, "disagree": 0, "too_close_to_tell": 1}, "on_each_pair's_order": {"agree": 1, "disagree": 0}, "mean_difference": -1.4, "mean_absolute_difference_as_percent_of_the_mean_size": 33.7, "mean_absolute_difference_in_changes_between_members_as_percent_of_their_mean_size": 39.0}}}]}